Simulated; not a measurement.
{"formula": "CsGdMnSe3", "space_group": "Cmcm", "property": "dielectric response", "method": {"name": "r²SCAN+rVV10 finite displacements for the vibrations and the Born charges, by forces and Berry phases, and HSE06 perturbation theory for the electronic permittivity, at 0 K, in its magnetic order and averaged over that order's domains", "program": "dft", "known_error": "In our tests of this method on magnetic insulators in which HSE06 gave a value, most of them with a U, the electronic permittivity was typically 5% from the measured one (12 crystals, whose mean errors reached 10%), and the static one typically 7% (15, many measured at room temperature, whose mean errors reached 21%)."}, "notes": ["The indices and the reflectance, at normal incidence, hold well below the gap and above the vibrations, and the polarisability is by Clausius and Mossotti's relation. A single permittivity is a mean over directions, and the single index and the reflectance follow from the mean electronic permittivity. The principal indices are listed lowest first, and the birefringence is their spread.", "Tensors have x along a and y in the plane of a and b, and a Born tensor is that of the atom at its site's listed position, with a row for each direction of the field. An element's sites are numbered in the structure's order.", "The listed frequencies are harmonic, at Γ and transverse, with each degenerate set given once. Stability away from Γ wasn't calculated.", "The remaining notes are on the crystal's structure and ground state.", "Without a U, the gap in r²SCAN+rVV10 of a compound with moments on an open d shell can be several times too narrow.", "r²SCAN+rVV10 can choose the wrong magnetic order, or give one to a crystal that really has none."], "caution": "Some of these results are doubtful; see the notes after them.", "structure": {"cell": {"a": 4.205, "b": 15.741, "c": 11.109}, "sites": [["Cs", "4c", 0, 0.2605, 0.25], ["Gd", "4a", 0, 0, 0], ["Mn", "4c", 0, 0.5404, 0.25], ["Se", "4c", 0, 0.9473, 0.25], ["Se", "8f", 0, 0.3797, 0.5571]], "relaxed_in": "r²SCAN+rVV10", "starting_structure": "a measured one from the Crystallography Open Database"}, "values": {"static_permittivity": 9.78, "electronic_permittivity": 4.92, "ionic_permittivity": 4.86, "refractive_index": 2.22, "principal_refractive_indices": [2.006, 2.307, 2.326], "birefringence": 0.32, "reflectance_below_the_gap": 0.143, "electronic_polarisability_Å3_per_formula_unit": 24.9, "static_permittivity_tensor": [[11.4, 0, 0], [0, 6.43, 0], [0, 0, 11.5]], "electronic_permittivity_tensor": [[5.32, 0, 0], [0, 4.02, 0], [0, 0, 5.41]], "born_charges_e": [{"site": "Cs", "mean": 1.4, "tensor": [[1.11, 0, 0], [0, 1.86, 0], [0, 0, 1.24]]}, {"site": "Gd", "mean": 3.53, "tensor": [[4.45, 0, 0], [0, 1.7, 0.33], [0, 0.58, 4.45]]}, {"site": "Mn", "mean": 1.39, "tensor": [[1.66, 0, 0], [0, 0.68, 0], [0, 0, 1.84]]}, {"site": "Se1", "mean": -2.09, "tensor": [[-2.17, 0, 0], [0, -1.06, 0], [0, 0, -3.04]]}, {"site": "Se2", "mean": -2.12, "tensor": [[-2.52, 0, 0], [0, -1.59, 0.07], [0, 0.14, -2.24]]}], "infrared_active_frequencies_cm-1": [36, 56, 57, 74, 83, 93, 106, 116, 127, 146, 154, 164, 168, 199, 230, 252], "permittivity_that_each_adds": [0.09, 0.08, 0.28, 0.24, 0.31, 0.09, 0.48, 0.03, 1.61, 0.52, 0.0, 0.56, 0.15, 0.23, 0.07, 0.11], "other_optical_frequencies_cm-1": [46, 48, 48, 56, 81, 82, 85, 121, 124, 126, 140, 146, 161, 176, 197, 213, 256], "highest_polar_longitudinal_frequency_cm-1": 265}, "ground_state": {"method": "r²SCAN+rVV10", "program": "dft", "energy_above_hull_meV_per_atom": 0, "magnetic_order": "antiferromagnetic"}, "notes_on_the_results": {"notes": ["Those differ slightly, which adds to the error of any difference between the runs, and can by itself fail a check.", "Perturbation theory here doesn't take r²SCAN with spin, so the electronic permittivity is HSE06's, on the same structure. The field's k-mesh was a little too coarse. So HSE06's response is corrected by half of the change that PBEsol+U shows from that mesh to a converged one, since HSE06's electronic permittivity changed by about that share in our tests. Uncorrected, the mean electronic permittivity is 4.83.", "Of the 4.86 that the ions add to the mean permittivity, 1.61 comes from the vibration at 127 cm⁻¹ (kinetic energy 59% Se and 40% Gd), 0.56 from that at 164 cm⁻¹ (77% Se and 22% Gd) and 0.52 from that at 146 cm⁻¹ (48% Se and 46% Gd). The lowest vibration that adds 0.1 or more is at 57 cm⁻¹ (38% Cs, 31% Gd and 29% Se), and adds 0.28. The polar vibrations' mean frequency, weighted by what each adds and taken over inverse squares, is 107 cm⁻¹. That leaves out those under 56 cm⁻¹, which together add only 0.09.", "The lowest optical vibration's kinetic energy is 39% Cs, 33% Gd and 27% Se, and the highest one's 70% Mn and 30% Se.", "The structure's symmetry forbids piezoelectricity.", "For comparison, the crystal was relaxed again and calculated wholly in PBEsol, with a U of 3.9 eV on Mn, without dispersion forces. Its volume there is 0.2% smaller. Its gap on the k-mesh is then 1.66 eV. That gives a mean electronic permittivity of 5.68 and a static one of 11.7, with the lowest vibration at 31 cm⁻¹. That relaxation, and any run in PBEsol with phonons or Berry phases, count in this record's times, but not in its values.", "The remaining notes are on the crystal's structure and ground state.", "In its magnetic order, a distortion shifts atoms by up to 0.01 Å, which is averaged out in the structure that is given."]}, "run_times": {"this_property": ["r²SCAN+rVV10 finite-difference Γ-point phonons with their ground state (24 atoms, 24 k-points, spin-polarised): 22 min on 16 vCPUs (AMD EPYC).", "r²SCAN+rVV10 single point with Berry-phase polarisation, 37 runs (24 atoms, 48 k-points, spin-polarised): 43 s to 2.3 min each on 16 vCPUs (AMD EPYC), summing to 62 min.", "HSE06 single point (24 atoms, 8 k-points, spin-polarised): 95 s on 16 vCPUs (AMD EPYC).", "HSE06 DFPT permittivity and Born charges with their ground state (24 atoms, 8 k-points, spin-polarised): 64 min on 32 vCPUs (AMD EPYC).", "PBEsol+U single point (24 atoms, 12 k-points, spin-polarised): 38 s on 4 vCPUs (AMD EPYC).", "PBEsol+U single point, 2 runs (24 atoms, 60 k-points, spin-polarised): 38 to 40 s each on 16 vCPUs (AMD EPYC).", "PBEsol+U single point with band energies, 5 runs (24 atoms, 60 k-points, spin-polarised): from 76 s (bands at 20 k-points) to 2.1 min (bands at 51 k-points) on 16 vCPUs (AMD EPYC), summing to 7.6 min.", "PBEsol+U DFPT permittivity and Born charges with their ground state (24 atoms, 8 k-points, spin-polarised): 7.6 min on 16 vCPUs (AMD EPYC).", "PBEsol+U DFPT permittivity and Born charges with their ground state (24 atoms, 24 k-points, further k-points of its own for the field's response, spin-polarised): 4.8 min on 16 vCPUs (AMD EPYC).", "PBEsol+U relaxation (24 atoms, 12 k-points, spin-polarised, 5 steps): 23 s on 16 vCPUs (AMD EPYC).", "PBEsol+U DFPT Γ-point phonons, permittivity and Born charges with their ground state (24 atoms, 24 k-points, further k-points of its own for the field's response, spin-polarised): 8.2 min on 16 vCPUs (AMD EPYC).", "Together these used 65 vCPU-hours."]}}